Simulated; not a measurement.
{"step": "CH3CH(CH3)OH* → CH3CH(CH2)OH* + H*", "covered_by": "F*, 12 in the cell, or 11.8 a nm²", "face": "Ru(0001)", "about": "Part of a network of reactions for the thermal atomic layer deposition of Ru on itself. The slab was cut from the crystal at rev-vdW-DF2's lattice (a = 2.711, c = 4.276 Å), and is 6.4 Å thick, with its lowest 50% of atoms held. In rev-vdW-DF2's tests of this slab with Cl, CO and an adatom, a finer k-mesh than the energies' moved an energy of adsorption by up to 0.01 eV (0.5%), a wider cell (where the site was the same) by 0.01 eV (0.6%), and more held layers by 0.07 eV (3.3%), where the percentages are of those energies' mean size.", "method": "Plane-wave PAW DFT in our DFT code. rev-vdW-DF2 made the structures and vibrations, from starts that learned potentials proposed, and r²SCAN+rVV10, optB88-vdW and RPBE are single points on those structures. optB88-vdW is close kin to rev-vdW-DF2, so their agreement shows little. RPBE has no dispersion, so it binds large fragments too weakly, to the slab and to each other. A star marks what is adsorbed. Energies are electronic, with no zero-point energy unless they say so. PET-MAD ran with D3 dispersion. The slab is Ru64, with its lowest 32 atoms held, in a cell of 1.02 nm² by 25 Å, with a dipole correction. Its k-mesh is 2×2 shifted for structures and 3×3 shifted for energies, which are extrapolated from a Gaussian smearing of 0.2 eV. Each energy had a search for lower electronic states. rev-vdW-DF2's also tested for a magnet, and the other methods have spin only where it found one. In a bond or a structure the slab's atoms are marked (s) and the layer's (l), and z is from the slab's highest atom under the layer alone. Atoms count as bonded within 1.22 times the sum of their covalent radii plus 0.1 Å, and hollows of different stacking aren't told apart. Wavenumbers are with the slab held still, so by the reduced mass the stretch of a bond to one of its atoms is too low, by up to about half where that atom is much the lighter. The layer is held still too, so the stretch of a heavy atom's bond to one of its light atoms can be several times too low. The layer's copies are spectators, and whatever the equation names is added to them. Every structure has that same count, which stay whole on the slab but are arranged anew, and its energy is taken against the layer alone, as its own search arranged it, which needn't be the lowest way. What is added can squeeze the spectators into the rest of a small cell, which can cost more than on a wide face at this coverage. Only a metal atom that is added, bare or in a complex, may bond to spectators, and not if one of its ligands is their like. Any other bond to one counts as another species, and so as another step. Whether such a layer would form, or last at a process's temperature, isn't tested here. Each reactant and product is at its lowest found, in a cell of its own with the whole layer.", "the_layer_alone_in_rev-vdW-DF2": {"copies_by_their_bonds": {"F to 3 Ru": 8, "F to 1 Ru": 4}}, "search": "The learned potential PET-MAD began 18 scans and 40 guesses with the bonds half made, tried tops in 64 further arrangements of the spectators, and refined the lowest. DFT tried 3 of its lowest paths, and a lower one may exist. Moves between sites, of the spectators too, are taken to be faster than the step.", "known_errors": ["Against 15 barriers of small molecules on Ru, Rh, Ir and NiAl, derived from measurements (three are those of functionals that match molecular beams, one of them RPBE), the mean absolute error was 0.41 eV (46% of the mean size) in rev-vdW-DF2, 0.50 (55%) in r²SCAN+rVV10, 0.35 (39%) in optB88-vdW and 0.16 (18%) in RPBE. On average rev-vdW-DF2 put the 7 from the gas 0.56 eV (77%) too low, the 5 splittings on the surface 0.29 eV (31%) too low and the 3 recombinations 0.28 eV (22%) too high. In rev-vdW-DF2, 29 differences between them of over 0.2 eV (0.87 on average) were 58% off, and 86% had the right sign. So rev-vdW-DF2 missed our pass mark (0.2 eV and 25%, with differences under 50% off and 85% right in sign). RPBE met it. Trends between faces are barely tested. No measured case had a halogen, a precursor or a large ligand, or was on Mo or a silicide.", "That check is of clean faces. Among spectators only two values were checked, water's binding among O on Ru and CO's barrier to burning among O on Rh (with 0.44 of a layer, against the measured 0.5), and the mean absolute error was 0.18 eV (20% of the mean size) in rev-vdW-DF2, 0.33 (37%) in r²SCAN+rVV10, 0.18 (21%) in optB88-vdW and 0.27 (30%) in RPBE. These are too few for a pass.", "A lower arrangement may exist. A fragment that is no step's reactant has seldom had such a start.", "Of 161 random states and tops on covered faces, a search twice as long from another seed found one lower by over 0.1 eV for 29 (18%), by 1.12 eV at most, and only a higher one for 25. It found one for 1 of the 2 that had none.", "In 14 random cases with no spin in the narrower cells, VASP's r²SCAN+rVV10 gave the saddles' heights over their two ends within 0.008 eV of this program's on average (1.0% of their mean size), and 0.04 eV at worst."], "outcome": "The top is a saddle that was converged on DFT's forces, with a negative curvature along its mode. DFT relaxations from its two sides gave the structures before and after it. Those could stop at 0.05 eV/Å, so either may be a shelf and no true minimum.", "top_above_the_reactants_eV": {"covered": {"rev-vdW-DF2": 1.44, "r²SCAN+rVV10": 1.39, "optB88-vdW": 1.62, "RPBE": 2.11, "range": "0.72 eV, 44% of their mean size (0.23 eV without RPBE)"}, "clean": {"rev-vdW-DF2": 0.6, "r²SCAN+rVV10": 0.57, "optB88-vdW": 0.71, "RPBE": 0.86}}, "top_above_the_free_molecule_eV": {"covered": {"rev-vdW-DF2": -0.11, "r²SCAN+rVV10": -0.29, "optB88-vdW": -0.06, "RPBE": 1.68, "range": "1.97 eV, 368% of their mean size (0.23 eV without RPBE)", "signs": "differ, but only by RPBE's"}, "clean": {"rev-vdW-DF2": -0.31, "r²SCAN+rVV10": -0.54, "optB88-vdW": -0.25, "RPBE": 0.84}}, "rise_of_the_top_from_the_clean_face_eV": {"rev-vdW-DF2": 0.2, "r²SCAN+rVV10": 0.25, "optB88-vdW": 0.19, "RPBE": 0.84, "range": "0.65 eV, 176% of their mean size (0.06 eV without RPBE)", "signs": "agree"}, "rates": {"about": "By transition-state theory, at kT/h over the highest in free energy of the top and the two sides, with no tunnelling, diffusion or count of equivalent paths. Where two fragments meet, a constant is per site, and is to be multiplied by both coverages. The adsorbate's atoms vibrate harmonically on a rigid slab, with imaginary modes and those under 50 cm⁻¹ raised to that, which understates the entropy of what is loosely bound. They leave out the layer's own vibrations and the entropy of its arrangements. The products apart have no energy here, so no rise to them is counted.", "°C": [200, 300, 400], "forward": {"rev-vdW-DF2_zero_point_change_to_the_top_eV": -0.16, "rev-vdW-DF2_prefactor_over_the_top_at_300_°C_per_s": "9.4e+11", "log10_rate_constant_per_s": {"rev-vdW-DF2": [-1.7, 0.7, 2.4], "r²SCAN+rVV10": [-1.1, 1.2, 2.8], "optB88-vdW": [-3.5, -0.8, 1.1], "RPBE": [-8.8, -5.1, -2.5], "range": [7.7, 6.3, 5.3], "range_without_RPBE": [2.4, 2.0, 1.7]}}, "from_the_gas": {"about": "Of an ideal gas that is trapped at every collision, and then either leaves or takes this step, on 15 sites a nm². It assumes a free way to where the path begins, which may be a ready hole in the layer, so the real chance may be orders of magnitude lower.", "collisions_per_site_and_s_at_10_Pa": [10000.0, 9500.0, 8700.0], "log10_chance_per_collision_if_the_way_in_is_free": {"rev-vdW-DF2": [-3.7, -4.0, -4.2], "r²SCAN+rVV10": [-1.9, -2.5, -2.9], "optB88-vdW": [-4.2, -4.4, -4.5], "RPBE": [-22.8, -19.7, -17.6], "range": [20.9, 17.2, 14.7], "range_without_RPBE": [2.3, 1.9, 1.6]}}}, "in_rev-vdW-DF2": {"apart": {"CH3CH(CH3)OH*": "O to 1 Ru", "H*": "H to 3 Ru"}, "along_the_path": {"before": {"eV_against_the_top_on_the_structures_mesh": -0.95, "parting_C7–H8_Å": 1.14, "bonded": "H to 1 Ru; O to 1 Ru"}, "top": {"eV_against_the_top_on_the_structures_mesh": 0.0, "parting_C7–H8_Å": 1.87, "bonded": "C to 1 Ru; H to 2 Ru; O to 1 Ru"}, "after": {"eV_against_the_top_on_the_structures_mesh": -0.01, "parting_C7–H8_Å": 2.09, "bonded": "C to 1 Ru; H to 3 Ru; O to 1 Ru"}}, "at_the_top": {"bonds_to_the_slab_Å": {"C7–Ru(s)": [2.26], "H8–Ru(s)": [1.71, 1.93], "O11–Ru(s)": [2.05]}, "own_bonds_Å": {"C1–C5": 1.52, "C5–C7": 1.51, "C5–O11": 1.47}, "bader_charge_e": 0.18, "bader_charges_e": {"C1": 0.02, "C5": 0.42, "C7": -0.19, "O11": -1.03}, "work_function_eV": {"the_layer_alone": 7.5, "with_it": 6.53}, "wavenumbers_cm-1": "363i 109 125 177 220 236 278 286 463 485 518 563 663 759 804 916 949 1003 1096 1111 1130 1254 1306 1339 1354 1376 1431 1440 1572 2951 2952 3014 3018 3033 3056 3080", "to_the_nearest_spectators_Å": ["H12–F(l) 1.65", "H9–F(l) 1.89", "H6–F(l) 2.01"], "structure_Å": "C1 0.00 0.00 4.21; H2 -0.67 0.75 4.66; H3 0.08 -0.84 4.92; H4 0.99 0.44 4.05; C5 -0.59 -0.50 2.90; H6 -1.60 -0.89 3.05; C7 0.31 -1.55 2.27; H8 -0.67 -2.53 1.02; H9 1.37 -1.30 2.33; H10 0.14 -2.52 2.77; O11 -0.71 0.65 2.00; H12 -1.34 1.37 2.32; Ru(s) 0.47 -1.72 0.03; Ru(s) -0.89 -4.14 -0.02; Ru(s) -0.84 0.57 -0.05; F(l) -2.13 2.75 1.90; F(l) 3.16 -1.72 1.85; F(l) -2.74 -2.01 1.83"}}, "doubts": ["The barrier to getting through the layer from the gas has no estimate here, and may be what limits this step."], "run_times": ["a search for a fragment's layers with the learned potential PET-MAD (88 atoms): 1,569 s on 16 vCPUs (AMD EPYC).", "anneals by molecular dynamics, and relaxations with a learned potential, and not DFT (76 atoms): 120 s on one shared H100.", "relaxations with a learned potential, and not DFT (76 atoms): 2 s on one shared H100.", "rev-vdW-DF2 relaxation of a slab in our DFT code, 4 runs (76 atoms): 44 to 110 s each on 16 vCPUs (AMD EPYC).", "rev-vdW-DF2 single point on a slab in our DFT code, with a search for lower electronic states, 4 runs (76 to 88 atoms): 115 to 633 s each on 16 vCPUs (AMD EPYC, Intel Xeon).", "a search for a fragment's poses with the learned potential PET-MAD (76 atoms): 499 s on 16 vCPUs (AMD EPYC).", "a search for a step's saddles with the learned potential PET-MAD, 2 runs (76 to 88 atoms): 491 to 1,088 s each on 16 vCPUs (AMD EPYC).", "a search for a fragment's poses among spectators with the learned potential PET-MAD (88 atoms): 332 s on 16 vCPUs (Intel Xeon).", "rev-vdW-DF2 search for a saddle and its ends in our DFT code, with the learned potential PET-MAD choosing the steps (88 atoms): 817 s on 16 vCPUs (Intel Xeon).", "r²SCAN+rVV10 single point on a slab in our DFT code, with a search for lower electronic states, 2 runs (76 to 88 atoms): 130 to 404 s each on 16 vCPUs (AMD EPYC, Intel Xeon).", "optB88-vdW single point on a slab in our DFT code, with a search for lower electronic states, 2 runs (76 to 88 atoms): 89 to 162 s each on 16 vCPUs (Intel Xeon).", "RPBE single point on a slab in our DFT code, with a search for lower electronic states, 2 runs (76 to 88 atoms): 51 to 160 s each on 16 vCPUs (AMD EPYC, Intel Xeon).", "rev-vdW-DF2 force constants of an adsorbate by finite differences in our DFT code, 2 runs (88 atoms): 599 to 1,272 s each on 16 vCPUs (AMD EPYC, Intel Xeon)."]}